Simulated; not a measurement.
{"formula": "Rb2MoS4", "space_group": "Pnma", "property": "band gap", "method": {"name": "HSE06, without phonons or spin–orbit coupling, but for the values that name the coupling", "program": "dft", "known_error": "In our tests on 150 semiconductors to which it gave 1 to 4 eV, HSE06 missed the measured gap by 0.3 eV on average, and was up to about 1 eV too narrow in ionic ones."}, "structure": {"cell": {"a": 9.619, "b": 6.964, "c": 12.34}, "sites": [["Rb", "4c", 0.0413, 0.25, 0.1654], ["Rb", "4c", 0.3404, 0.25, 0.8909], ["Mo", "4c", 0.2513, 0.25, 0.5733], ["S", "4c", 0.2128, 0.25, 0.3988], ["S", "4c", 0.4757, 0.25, 0.6084], ["S", "8d", 0.1544, 0.5032, 0.6446]], "relaxed_in": "r²SCAN+rVV10", "starting_structure": "a measured one from the Crystallography Open Database"}, "values": {"band_gap_eV": 2.29, "gap_type": "direct", "valence_top_at": "Γ", "conduction_bottom_at": "Γ", "least_direct_gap_eV": 2.29, "band_gap_with_spin_orbit_eV": 2.29}, "ground_state": {"method": "r²SCAN+rVV10", "program": "dft", "energy_above_hull_meV_per_atom": 0, "band_gap_eV": 1.73, "magnetic_order": "none"}, "notes_on_the_results": {"notes": ["Spin–orbit coupling doesn't change the gap in r²SCAN on this structure, and so is taken not to change HSE06's."]}, "run_times": {"this_property": ["HSE06 single point with band energies (28 atoms, 12 k-points, bands at 6 k-points): 63 s on 32 vCPUs (AMD EPYC).", "r²SCAN single point (28 atoms, 12 k-points): 15 s on 4 vCPUs (AMD EPYC).", "r²SCAN single point (28 atoms, 48 k-points): 13 s on 16 vCPUs (AMD EPYC).", "r²SCAN single point with band energies (28 atoms, 12 k-points, bands at 47 k-points): 19 s on 16 vCPUs (AMD EPYC).", "r²SCAN single point with band energies (28 atoms, 12 k-points, bands at 4 k-points): 14 s on 4 vCPUs (AMD EPYC).", "r²SCAN+SOC single point with band energies (28 atoms, 12 k-points, with a search for the band edges over many further k-points): 45 s on 16 vCPUs (AMD EPYC).", "Together these used 56 vCPU-minutes.", "Of these, the runs added for a study of the band edges with spin–orbit coupling (methods run: r²SCAN, r²SCAN+SOC) used 22 vCPU-minutes.", "A calculation may also rest on runs that weren't added for it."]}}